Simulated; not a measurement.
{"what": "Modifying a surface, as before an etch: added H, on bare Ru(0001)", "coverage": "3 H atoms in the cell, which is 4.0 per nm², or 1/4 for each (1×1) cell of the unreconstructed face", "series": "The coverage changes, through 1, 3, 4, 6, 9, 12 and 18 in the cell.", "method": "Plane-wave PAW DFT in our DFT code, with a smooth cutoff centred on 570 eV, a shifted 4×4 mesh, a dipole correction, and Gaussian smearing of 0.2 eV, extrapolated to zero. Slabs and gases were relaxed in r²SCAN+rVV10. RPBE and rev-vdW-DF2 are single points on the r²SCAN+rVV10 structures and lattice, and of those only rev-vdW-DF2 has dispersion. The cell keeps the untreated lattice, so a modified layer can be strained. Energies have no zero-point, thermal or spin–orbit terms, and none is a barrier. Each slab's energy had a search for lower electronic states, spin-polarised ones included. Each gas is the lowest of a few shapes, in each functional's own lowest spin, which needn't be the measured ground state.", "starting_surface": "Ru₆₀, over 75.6 Å². The slab was cut from the bulk crystal, with 5 atomic layers. The lowest 2 are held at the bulk's places.", "search": "Basin hopping with short anneals, on the learned potentials PET-MAD-XS and PET-MAD-S (1.6), which have no spin, tried 7,935 structures, with the added atoms on the surface, in its bonds and beneath it. The lowest structures with other added elements were also tried here, first on a learned potential. The surface's own atoms could move, but none was added or lost. A structure didn't count if a molecule had come off (but for a hydride that hydrogen bonds hold), if two like added atoms had bonded, if one lay among the held atoms, or if it stood over 6 Å above the starting top. DFT calculated 17 of them, among them 1 with the fcc and hcp hollows swapped, and relaxed 7, with PET-MAD-S choosing the optimiser's steps. DFT ranked them without spin, apart from the few that had a search for lower states. The lowest in this cell needn't be the real surface's form, nor one that it can reach.", "known_errors": "This kind's check against measurements passed for structures, and missed for energies and levels. In r²SCAN+rVV10, 25 bond lengths of adatoms on metals, Si and Ge were off by a mean 1.3% (0.03 Å), and the commonest site was right in all 30 layers, though for I on Ni(100) the lowest structure was a rebuilt one, and not the measured overlayer. It overbound H, O, Cl and I on metals by a mean 12% of the bond to the free atom (0.41 eV in 14 cases, against a mark of 8%), and by 28% in the four with a halogen. On those 14, rev-vdW-DF2 erred by 12% and RPBE by 5%. They take the lowest calculated coverage, which can be below the measured one. In r²SCAN+rVV10, eight changes of a work function, ionisation energy or electron affinity were off by a mean 38% (0.51 eV, against a mark of 25%), and 11 of 12 measured signs were right. The largest error was 87% (2.6 eV), for O on diamond, where the search found a rebuilt layer that the real surface needn't have. Against nine measured enthalpies of reactions among main-group gases, the bare electronic energies were off by a mean 2% (0.16 eV) in r²SCAN+rVV10, 8% in RPBE, 5% in rev-vdW-DF2 and 2% in HSE06. Against four of tungsten's fluorides, which also lack spin–orbit coupling, r²SCAN+rVV10 overbound by a mean 7% (0.9 eV). Removal energies haven't been checked against measurements, and aren't etch rates. They can jump by several eV between coverages, with how well the hole heals. Of about 1,600 whose remaining atoms another calculation also reached, a fifth were over 10% lower with the rest in its lowest known form. RPBE's removal energies can be far below the others'. In one test each on Si, TiN and HfO₂, relaxing the slabs in RPBE at its own volume raised them by 1, 5 and 19% (up to 0.65 eV), which closed under a fifth of that difference. A second search, twice as hard and from another seed, ended over 0.05 eV a cell above or below the first in 3 of 78 plain overlayers, and in 33 of 76 rebuilt layers. Those 33 differed by a median 3% of the mean reaction energy (0.04 eV), and four by over 10%. On the same structures and one k-point, VASP differed from our DFT code by a mean 0.7% in both 173 reaction energies (0.01 eV) and 100 removal energies (0.03 eV). We relaxed two coverages of N on this face again in r²SCAN+rVV10, on a slab with two more free layers. That raised their mean energies from N₂ by 7 and 18% (0.10 and 0.03 eV), and moved their changes of the work function by under 10%.", "lowest_structure_in_r²SCAN+rVV10": "The added atoms lie on the surface, and break none of its back bonds.", "reaction_energies_eV (negative is downhill)": [{"reaction": "1/2 H₂(g) → H(surface)", "mean_from_the_starting_surface": {"r²SCAN+rVV10": -0.72, "RPBE": -0.46, "rev-vdW-DF2": -0.61}, "methods_on_its_sign": "they agree", "mean_from_1_to_3_in_the_cell": {"r²SCAN+rVV10": -0.72, "RPBE": -0.48, "rev-vdW-DF2": -0.62}}, {"reaction": "H(g) → H(surface)", "mean_from_the_starting_surface": {"r²SCAN+rVV10": -3.05, "RPBE": -2.75, "rev-vdW-DF2": -3.04}, "methods_on_its_sign": "they agree"}], "taking_off_an_atom": {"about": "The energy to take one atom of the surface into the gas, alone or with ligands from within 5 Å. PET-MAD-S ranked up to 12 unlike atoms that have enough within that reach, mostly with only their own and the nearest others, and DFT relaxed what the easiest of those left behind. That had no further search, so each value is an upper bound on its reaction's energy in this cell. A lone atom was taken from a modified site. Bonds and moves are net changes, since a like atom can drop into the hole. Only these products were tried.", "from_this_surface": [{"leaves_as": "Ru(g)", "its_unpaired_electrons_in_r²SCAN+rVV10": 4, "energy_eV": {"r²SCAN+rVV10": 8.44, "RPBE": 7.5, "rev-vdW-DF2": 8.82}, "methods_on_the_sign": "they agree", "bonds_cut": {"Ru–Ru": 9, "Ru–H": 1}, "atoms_tried": 1, "largest_move_of_the_rest_Å": 0.28}], "from_the_starting_surface": [{"leaves_as": "Ru(g)", "its_unpaired_electrons_in_r²SCAN+rVV10": 4, "energy_eV": {"r²SCAN+rVV10": 8.33, "RPBE": 7.4, "rev-vdW-DF2": 8.71}, "methods_on_the_sign": "they agree", "bonds_cut": {"Ru–Ru": 9}, "atoms_tried": 1, "largest_move_of_the_rest_Å": 0.05}]}, "the_modified_layer": {"about": "All in r²SCAN+rVV10, as means over each group. For the surface's own atoms, two numbers are the values before and after the modification. Bonds are judged by distance. A back bond joins two of the starting surface's atoms, other than H and terminal groups, and counts as broken once it's 25% longer or another atom has gone into it. ICOHP (more negative for a stronger covalent bond, and not a bond energy) and the bond order ICOBI come from our DFT code's own, still provisional projection, and compare only between bonds of the same elements. Bader's charges are left out where their basins are in doubt. Löwdin's depend on the projection, and show only trends.", "added_atoms": [{"atoms": "3 H, bonded to 3 Ru, in an fcc hollow", "height_over_those_Å": 1.05, "Bader_charge_e": -0.29, "Löwdin_charge_e": -0.2, "H–Ru": {"length_Å": 1.895, "ICOHP_eV": -1.6, "ICOBI": 0.23}}], "lowest_and_highest_added_atom_over_the_starting_top_Å": [1.07, 1.07], "mean_distance_to_the_nearest_like_added_atom_Å": {"H": 5.39}, "the_surface's_atoms": [{"atoms": "9 Ru, bonded to 1 H of the added atoms", "rise_Å": 0.02, "Bader_charge_e": [-0.06, 0.03], "change_of_Löwdin_charge_e": 0.05, "back_bonds_an_atom": {"before": 9.0, "kept": 9.0}, "kept_back_bonds": {"to": "Ru", "length_Å": [2.656, 2.662], "ICOHP_eV": [-1.57, -1.51], "ICOBI": [0.358, 0.338]}}], "broken_back_bonds_in_the_cell": 0}, "levels_eV": {"work_function_before_and_after": {"r²SCAN+rVV10": [5.08, 5.1], "RPBE": [4.8, 4.84], "rev-vdW-DF2": [5.23, 5.25]}, "its_change": {"r²SCAN+rVV10": 0.03, "RPBE": 0.04, "rev-vdW-DF2": 0.02}}, "other_structures": {"others_that_r²SCAN+rVV10_relaxed_to_within_0.01_to_0.2_eV_a_cell": 4, "some_with_other_sites_or_bonds (which needn't be the next lowest)": [{"r²SCAN+rVV10_energy_above_this_one_eV_a_cell": 0.16, "added_atoms": "3 H bonded to 3 Ru, in an hcp hollow. Broken bonds of the surface's own: 0."}, {"r²SCAN+rVV10_energy_above_this_one_eV_a_cell": 1.03, "added_atoms": "2 H bonded to 3 Ru, in an fcc hollow; 1 H bonded to 6 Ru, with at least one of those over 0.6 Å above it. Broken bonds of the surface's own: 0."}]}, "structure": {"about": "Relaxed in r²SCAN+rVV10, in Cartesian Å, and without its 36 deepest atoms.", "cell": [[9.343, 0.0, 0.0], [-4.671, 8.091, 0.0], [0.0, 0.0, 28.0]], "added": ["H 2.34 6.74 11.52", "H 2.34 1.35 11.52", "H 7.01 4.05 11.52"], "others": ["Ru 0.76 6.74 10.46", "Ru 0.76 1.35 10.46", "Ru 5.43 4.05 10.46", "Ru -1.55 8.08 10.46", "Ru -1.55 2.68 10.46", "Ru 3.12 5.38 10.46", "Ru 3.12 2.71 10.46", "Ru -1.55 5.41 10.46", "Ru 7.79 0.01 10.46", "Ru 0.78 4.05 10.44", "Ru -3.89 6.74 10.44", "Ru 5.45 1.35 10.44", "Ru 1.56 0.00 8.40", "Ru 1.56 5.40 8.40", "Ru 6.23 2.70 8.40", "Ru -0.78 4.05 8.40", "Ru 3.89 1.35 8.40", "Ru 3.89 6.74 8.40", "Ru 1.56 2.69 8.40", "Ru 1.56 8.09 8.40", "Ru 6.23 5.39 8.40", "Ru -0.78 6.74 8.37", "Ru 3.89 4.05 8.37", "Ru -0.78 1.35 8.37"]}, "run_times": ["r²SCAN+rVV10 relaxation of the starting surface in our DFT code, with other functionals' single points (60 atoms): 1,466 s on 16 vCPUs (AMD EPYC).", "r²SCAN+rVV10 relaxations of a gas in our DFT code, with other functionals' single points, 3 runs (1 to 2 atoms): 29 to 407 s each on 8 vCPUs (AMD EPYC).", "relaxations with the treatment undone, on the learned potential PET-MAD-S (1.6): 22 s on 32 vCPUs (Intel Xeon).", "r²SCAN+rVV10 relaxations of the surfaces that products leave behind, in our DFT code, with other functionals' single points, 2 runs (59 to 62 atoms): 719 to 2,803 s each on 32 vCPUs (AMD EPYC, Intel Xeon).", "basin hopping on the learned potentials PET-MAD-XS and PET-MAD-S (1.6), 2 runs (63 atoms): 735 to 1,120 s each on 16 vCPUs (AMD EPYC).", "r²SCAN+rVV10 relaxations of a coverage's candidates in our DFT code, with other functionals' single points, 2 runs (63 atoms): 2,964 to 3,093 s each on 32 vCPUs (AMD EPYC, Intel Xeon).", "relaxations with a learned potential, and not DFT (63 atoms): 1 s on one shared H100."]}